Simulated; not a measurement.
{"formula": "MgIrBr6", "space_group": "C2/m", "property": "magnetic ground state among collinear orders", "method": {"name": "r²SCAN+rVV10", "program": "The DFT code, and the DFT code for spin–orbit coupling, in r²SCAN's locally collinear form", "known_error": "On insulators without a U in our tests, it told rightly whether a magnet has a net moment or is an antiferromagnet in 124 of 135, missed measured ordered moments by 0.4 μB on average, and gave an order to 9 of 22 that really have none. Its competing phases and elements may have used any of our builds. Put on one zero, their energies agreed within 0.13 meV per atom in nine of ten, but about one magnetic run in fifty ended in another state."}, "notes": ["The moments are spins alone, and a site's is that within a sphere whose radius is about 0.4 of its atom's shortest bond. That holds only a third to three quarters of a 4d or 5d ion's spin.", "A label such as Br1 counts that element's sites, in the structure's order.", "The values with spin–orbit coupling rest on a further run, with no atom moved and the spins started along c. All the others leave it out.", "The ground state's two gaps alone don't show whether spin–orbit coupling has inverted the bands.", "Without a U, the gap in r²SCAN+rVV10 of a compound with moments on an open d shell can be several times too narrow.", "The magnetic orders were compared without spin–orbit coupling, which is strong on Ir, and can change which is lowest."], "caution": "Some of these results are doubtful; see the notes after them.", "structure": {"cell": {"a": 6.459, "b": 11.008, "c": 6.378, "beta": 90.02}, "sites": [["Mg", "2a", 0, 0, 0], ["Ir", "2c", 0, 0, 0.5], ["Br", "4i", 0.3107, 0, 0.2756], ["Br", "8j", 0.1565, 0.1575, 0.7331]], "relaxed_in": "r²SCAN+rVV10", "starting_structure": "a calculated one from the Alexandria database"}, "values": {"magnetic_order": "antiferromagnetic", "kind_of_order_is_decided_in_this_method": false, "net_moment_μB_per_formula_unit": 0.0, "site_moments_μB": {"Ir": [0.49, -0.49], "Br1": [0.07, -0.07]}, "with_spin_orbit": {"sizes_of_spin_moments_μB": {"Ir": 0.11}}, "without_it_on_the_same_k_points": {"sizes_of_spin_moments_μB": {"Ir": 0.49}}, "list_of_orders": [{"order": "the ground state's order (spins opposed in 1/3 of the Ir–Ir pairs at 6.38 Å and none at 6.43 Å)", "energy_meV_per_magnetic_atom": -2.2}, {"order": "parallel spins", "energy_meV_per_magnetic_atom": 0}, {"order": "spins opposed in 2/3 of the Ir–Ir pairs at 6.38 Å and all at 6.43 Å", "energy_meV_per_magnetic_atom": 2.3}, {"order": "spins opposed in all of the Ir–Ir pairs at 6.38 Å and none at 6.43 Å", "energy_meV_per_magnetic_atom": 4.4}]}, "ground_state": {"method": "r²SCAN+rVV10", "program": "The DFT code, and the DFT code for spin–orbit coupling, in r²SCAN's locally collinear form", "energy_above_hull_meV_per_atom": 70}, "notes_on_the_results": {"notes": ["By their coarse meshes of k-points, the list's energies can be several meV off.", "The crystal's relaxation moved far from the starting structure.", "The magnetic order is undecided, since the lowest states are too close to rank with confidence. One of them has a net moment of 1.0 μB per formula unit, and the values are for another. Spins are opposed in 1/3 of the Ir–Ir pairs at 6.38 Å and in none at 6.46 Å. The spins form alternating (001) layers, 6.4 Å apart. With its spins parallel, the net moment is 1.00 μB per formula unit, which counts the spin outside the spheres too.", "This is the lowest state found from 11 collinear starts. The list's distances and energies, per Ir, are from rougher runs with fewer k-points, on the structure relaxed from parallel spins. With the two compared states relaxed and with the full k-points, this state lies 3.3 meV per Ir below parallel spins. The list leaves out further states, from +4.9 up.", "The two runs' gaps are 0.37 eV with the coupling and 0.11 eV without it. The gap with the coupling is given as it stands, so its difference from the ground state's own gap includes the change of PAW data. With the coupling, single spins ended up to 84° from their starting order and axis, so its changes include that.", "With spin–orbit coupling, Ir's spin density can point many ways within each atom, and r²SCAN has no unique form for that. The run with it takes the locally collinear form, which follows the spin's direction at each point. The gap and Ir's spin can depend strongly on that choice, and on the code. The projected form, which is the DFT code's default and takes only the spin along one axis, tends to give narrower gaps, and the multicollinear form wider ones. None is known to be the most accurate.", "The integral of the spin density's size, whatever its direction, is 0.99 μB per formula unit with the coupling and 1.01 without it."]}}